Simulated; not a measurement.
{"material": "amorphous Ge₂₂Sb₂₂Te₃₂Se₂₄", "nominal_atomic_percent": {"Ge": 22.0, "Sb": 22.0, "Se": 24.0, "Te": 32.0}, "how_its_cells_were_made": "A learned potential (a NEP) cooled 6 melts of about 100 atoms (starting temperature 1200 K) at 0.7 to 2.1 K/ps, under 0.3 GPa, and another, PET-MAD, annealed them. VASP, in r²SCAN+rVV10 without spin, then relaxed each glass's atoms and volume at 0 K. The melts were cooled under a load, which was chosen to bring six trial glasses near their measured densities. So fast a quench leaves more disorder than a real glass has, and the composition may really crystallise or unmix.", "cell": "Number 3 of 6. One cell's values scatter about the glass's.", "atoms_in_the_cell": {"Ge": 22, "Sb": 22, "Se": 24, "Te": 32}, "structure": {"method": "A learned potential's quench, last relaxed in r²SCAN+rVV10 by our DFT code.", "cubic_cell_side_angstrom": 14.805, "positions_angstrom": {"Ge": [[4.86, 12.06, 0.07], [4.88, 9.5, 11.35], [14.41, 2.75, 14.77], [4.36, 11.63, 7.28], [7.1, 5.3, 2.23], [1.07, 7.88, 11.34], [8.57, 5.06, 7.82], [5.4, 8.75, 1.29], [14.19, 11.4, 13.24], [6.63, 8.11, 4.72], [10.87, 12.16, 5.94], [7.23, 2.91, 8.66], [4.35, 1.51, 5.68], [7.09, 2.38, 11.1], [1.82, 8.07, 6.96], [9.87, 1.18, 6.82], [0.75, 4.27, 11.48], [11.68, 14.38, 6.79], [10.44, 9.07, 9.4], [5.8, 0.62, 13.81], [10.47, 5.72, 2.78], [5.5, 2.91, 14.64]], "Sb": [[10.05, 3.38, 13.57], [11.24, 0.13, 2.94], [12.41, 14.45, 14.18], [4.25, 6.1, 12.6], [0.98, 5.65, 4.09], [7.25, 9.04, 7.22], [11.69, 7.17, 10.85], [12.94, 8.06, 0.76], [14.07, 2.13, 8.36], [2.83, 13.3, 4.1], [3.02, 12.58, 10.86], [0.95, 10.89, 1.78], [3.12, 4.29, 14.62], [7.87, 7.56, 12.03], [13.85, 10.77, 8.74], [8.72, 10.83, 14.76], [1.46, 14.11, 8.01], [6.77, 2.65, 2.19], [12.85, 8.25, 5.68], [4.74, 5.36, 6.13], [8.41, 14.53, 14.28], [12.83, 3.44, 3.18]], "Se": [[1.58, 11.69, 14.17], [13.57, 3.92, 10.18], [5.29, 11.94, 11.81], [3.99, 14.39, 0.12], [5.32, 0.84, 11.48], [5.12, 6.26, 1.32], [8.87, 6.17, 0.95], [9.45, 2.38, 1.01], [12.43, 5.19, 1.24], [14.07, 9.7, 11.58], [7.48, 5.82, 4.56], [11.42, 11.24, 9.46], [12.86, 14.56, 8.84], [0.52, 8.55, 4.86], [6.67, 9.39, 13.9], [0.59, 3.17, 3.02], [8.82, 12.42, 12.74], [13.64, 13.39, 12.13], [4.01, 13.81, 8.68], [2.18, 11.72, 6.08], [1.3, 1.27, 9.75], [12.58, 2.0, 13.06], [13.02, 10.99, 6.07], [7.31, 9.24, 2.79]], "Te": [[2.98, 8.62, 13.22], [4.0, 7.81, 4.68], [7.88, 0.4, 8.28], [4.17, 3.1, 3.61], [9.42, 5.46, 10.41], [11.26, 8.43, 3.04], [1.92, 5.25, 6.81], [13.32, 5.13, 5.42], [0.92, 8.1, 1.34], [2.89, 5.26, 10.29], [10.39, 8.14, 13.19], [13.25, 0.36, 4.9], [5.41, 13.95, 5.09], [10.89, 3.44, 7.5], [12.66, 11.03, 0.49], [3.77, 11.04, 2.55], [14.07, 7.93, 8.52], [14.55, 0.24, 1.08], [10.83, 12.19, 3.31], [8.99, 1.11, 4.39], [7.11, 4.24, 13.03], [9.86, 7.93, 7.06], [5.8, 6.67, 8.48], [1.75, 2.32, 12.98], [8.4, 11.75, 6.48], [9.39, 1.23, 11.72], [4.66, 2.73, 8.01], [8.14, 9.81, 10.32], [1.75, 1.14, 5.84], [7.17, 12.69, 1.52], [14.62, 6.1, 13.04], [2.91, 10.18, 9.32]]}}, "density": {"method": "The volume that VASP's r²SCAN+rVV10 gave after the learned potential's quench.", "known_error": "It was about 4% under the measured density in 32 chalcogenide glasses and films.", "g_per_cm3": 5.25}, "thermal_conductivity": {"method": "Calculated by the harmonic theory of Allen and Feldman, in r²SCAN+rVV10 without spin, by our plane-wave PAW DFT code. That relaxed the cell's atoms again at its volume, to 0.003 eV/Å, and found its force constants by perturbation theory, at 300 eV and Γ. They were interpolated to 4×4×4 wavevectors, with the long-ranged forces of the Born charges. A mode's diffusivity sums its couplings to the others by the heat flux, and we gave that sum's delta function a Gaussian's standard deviation of 0.32 meV, which is four spacings of the lower half of the modes. The modes have Bose–Einstein statistics, and the structure is frozen at every temperature. Anharmonicity, the long free paths of sound waves, any electrons' heat and a film's interfaces are left out.", "known_error": "It usually reads low, and it failed its check on changes. For about 35 chalcogenide glasses and films at room temperature, it gave a median of about 0.75 of the measured value, and 0.6 to 1.15 for eight in ten. Most bulk selenides read about 0.7, as did Ge₂Sb₂Te₅, the best-measured film, while one laboratory's films and two Te-rich glasses mostly read high. It followed the changes among bulk Ge–Ga–Se glasses, but among like tellurides it did worse than assuming none. Other temperatures are unchecked, and many such glasses soften or crystallise below 600 K.", "cautions": ["Some of these results are doubtful; see the notes after them."], "at_300_k_w_per_m_k": 0.147, "along_x_y_and_z_at_300_k_w_per_m_k": [0.14, 0.16, 0.142], "by_temperature_w_per_m_k": {"100 K": 0.137, "150 K": 0.143, "200 K": 0.146, "250 K": 0.147, "300 K": 0.147, "400 K": 0.148, "500 K": 0.148, "600 K": 0.149}, "notes_on_the_results": {"cautions": ["In this cell, some interpolated modes away from Γ are imaginary, and are left out."]}}, "dielectric_response": {"method": "Perturbation theory in r²SCAN+rVV10 by our DFT code, on one shifted k-point, with the ions' part from the harmonic modes at Γ. One soft mode can dominate that part in a cell.", "known_error": "These weren't checked against measurements, and defect levels in a quenched cell's gap can inflate them. In 99 chalcogenide cells the electronic constant was a median 6% above that of a method in VASP, and the static one 9%. In this cell, the program warned that the k-points may be too few for this response.", "electronic_dielectric_constant": 13.6, "static_dielectric_constant": 31.3, "mean_born_charges_e": {"Ge": 2.19, "Sb": 2.88, "Se": -2.27, "Te": -1.78}}, "notes_on_the_results": {"remarks": ["1 of the 6 melts showed Bragg peaks at first, and ended amorphous only when cooled again, faster."]}, "run_times": ["r²SCAN+rVV10 relaxation, perturbation theory with a field and Allen–Feldman sums in our DFT code (100 atoms): 2,942 s on 16 vCPUs (AMD EPYC)."]}